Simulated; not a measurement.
{"formula": "Ti3TaPd", "space_group": "C2/m", "property": "orbital make-up of the electronic states", "method": {"name": "r²SCAN, with Löwdin's projections of the states", "program": "our DFT code", "known_error": "In our tests on 61 crystals, our DFT code and VASP agreed within 0.05 eV on a centre and 1 point on a share nine times in ten, but another choice of orbitals often changes a share by 10 to 60% of itself, and typically moves a centre by 0.1 eV, or by 0.3 for an early metal's d and 0.7 for a metal's p."}, "notes": ["Our DFT code projects the states on free atoms' orbitals, made orthogonal by Löwdin's method, and our own script averages over energy, so counts and shares are approximate.", "A shell's centre is the mean energy of the middle 80% of its filled states, over all its element's atoms, and its marks are the means around their 10% and 90% points. Its count includes its share of the bonds, so a formally empty shell has one too.", "Energies are from the Fermi level, and states are counted down to −12 eV, or −17 for Ti 3d and Ta 5d. A shell may have gaps between its marks, so its centre is a mean and needn't be a level. Weight in a distant band can pull a mark far out, and the centre too.", "Densities of states are of both spins, and are converged to about 5%, except beside narrow peaks and in dips. Those at the Fermi level are averaged over about 0.1 eV, so beside a steep edge they take in its tail.", "The rest of the states lies in shells that aren't named, such as most elements' outer s, or in no orbital, as between the atoms. Most metals' empty p shells aren't projected on, so their neighbours' counts and shares take in part of that weight.", "These states are calculated without spin–orbit coupling, which would split Ta 5d."], "caution": "The crystal's structure or ground state is in some doubt; see the notes after the results.", "values": {"filled_shells": {"Ti 3d": {"electrons_per_atom": 2.9, "centre_eV": -1.27, "lower_mark_eV": -3.6, "upper_mark_eV": -0.2}, "Ta 5d": {"electrons_per_atom": 4.1, "centre_eV": -1.88, "lower_mark_eV": -4.1, "upper_mark_eV": -0.4}, "Pd 4d": {"electrons_per_atom": 9.2, "centre_eV": -4.11, "lower_mark_eV": -4.9, "upper_mark_eV": -2.6}}, "states_at_the_fermi_level_per_eV_per_atom": 0.81, "mean_states_per_eV_per_atom_in_ranges_from_the_fermi_level": {"−1.5 to 0 eV": 1.19, "−0.3 to 0 eV": 1.08, "0 to 0.3 eV": 0.86, "0 to 1.5 eV": 1.11}, "shares_at_the_fermi_level_percent": {"Ti 3d": 65, "Ta 5d": 14, "Pd 4d": 4, "the rest": 17}, "states_at_the_fermi_level_per_eV_per_atom_of_its_element": {"Ti 3d": 0.87, "Ta 5d": 0.56, "Pd 4d": 0.16}}, "structure": {"cell": {"a": 15.937, "b": 3.289, "c": 6.463, "beta": 101.96}, "sites": [["Ti", "4i", 0.001, 0, 0.2474], ["Ti", "4i", 0.1965, 0, 0.8538], ["Ti", "4i", 0.4046, 0, 0.4481], ["Ta", "4i", 0.1999, 0, 0.3504], ["Pd", "4i", 0.4024, 0, 0.9513]], "relaxed_in": "r²SCAN", "starting_structure": "a calculated one from the Alexandria database"}, "ground_state": {"method": "r²SCAN", "program": "our DFT code", "energy_above_hull_meV_per_atom": 74, "magnetic_order": "antiferromagnetic"}, "notes_on_the_results": {"notes": ["Within 1.5 eV of the Fermi level the density of states, per eV and atom and averaged over about 0.1 eV, is highest (1.53) at −0.40 eV. Within 1.5 eV of the Fermi level it is lowest (0.78) at +0.05 eV.", "The remaining notes are on the crystal's structure and ground state.", "DFT often gives a metal weak moments that the real one lacks, so this one's may not be real."]}, "run_times": {"this_property": ["Our DFT code, r²SCAN single point with density of states (20 atoms, 363 k-points, 2,400-point k-mesh for the density of states, spin-polarised): 4.6 min on 16 vCPUs (AMD EPYC)."]}}